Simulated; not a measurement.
{"formula": "SrO3", "space_group": "Aea2", "property": "elastic stiffness", "method": {"name": "r²SCAN, from the stresses under strains of about 1% with the atoms relaxed, at 0 K", "program": "dft", "known_error": "In our tests of r²SCAN on semiconductors and insulators without moments, the bulk modulus was typically 6% from the measured one (167 crystals), and the shear modulus 4%, mostly too high (57)."}, "notes": ["The constants are the independent ones, in Voigt's notation, with x along a and y in the plane of a and b.", "The first three moduli are a polycrystal's, as Hill's means of Reuss's and Voigt's bounds, and they give the sound speeds and the Debye temperature. The hydrostatic bulk modulus is a single crystal's, in the limit of zero pressure. The minimum conductivity is Cahill's estimate of what vibrations alone would carry in the same solid fully disordered, at high temperature, and isn't the crystal's.", "An elastically stable crystal can still have unstable vibrations.", "The remaining notes are on the crystal's structure and ground state.", "The gap in r²SCAN is typically 20 to 30% too narrow, by our tests."], "values": {"bulk_modulus_GPa": 65.4, "shear_modulus_GPa": 19.7, "young_modulus_GPa": 53.7, "poisson_ratio": 0.36, "elastically_stable": true, "elastic_constants_GPa": {"C11": 74.3, "C12": 72.7, "C13": 43.9, "C22": 110, "C23": 57.4, "C33": 89.6, "C44": 16.9, "C55": 26.1, "C66": 32.6}, "density_g_per_cm3": 3.95, "hydrostatic_bulk_modulus_GPa": 61.6, "bulk_modulus_bounds_GPa": [61.6, 69.1], "shear_modulus_bounds_GPa": [17.6, 21.8], "universal_anisotropy_index": 1.3, "bulk_over_shear_modulus": 3.32, "young_moduli_along_x_y_z_GPa": [25.8, 36.0, 58.3], "linear_compressibilities_along_x_y_z_per_TPa": [11.3, -1.98, 6.88], "longitudinal_sound_speed_km_per_s": 4.82, "transverse_sound_speed_km_per_s": 2.23, "mean_sound_speed_km_per_s": 2.52, "debye_temperature_K": 309, "minimum_lattice_thermal_conductivity_W_per_m_K": 0.88}, "structure": {"cell": {"a": 5.862, "b": 6.533, "c": 5.952}, "sites": [["Sr", "4a", 0, 0, 0], ["O", "4a", 0, 0, 0.4729], ["O", "8b", 0.1199, 0.1432, 0.6168]], "relaxed_in": "r²SCAN", "starting_structure": "a calculated one, made by putting other elements into a structure from the Materials Project or the Crystallography Open Database and relaxing it with the learned potential PET-OMat"}, "ground_state": {"method": "r²SCAN", "program": "dft", "energy_above_hull_meV_per_atom": 71, "magnetic_order": "none"}, "run_times": {"this_property": ["r²SCAN relaxation in a fixed cell for the elastic constants, 7 runs (8 atoms, 150 k-points): from 12 s to 29 s (both of those: 5 steps) on 4 vCPUs, summing to 2.2 min."]}}